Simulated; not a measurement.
{"formula": "Sm2TbIn3Te6", "space_group": "C2/m", "property": "band gap", "method": {"name": "HSE06, without phonons or spin–orbit coupling", "program": "our DFT code", "known_error": "In our tests on six semiconductors with 4f electrons in the core, HSE06's gap was narrower than the measured one, mostly an edge of absorption, by 0.35 eV on average and by up to 0.6."}, "notes": ["Spin–orbit coupling, which is left out, may narrow or close this gap.", "In our tests on 257 tellurides, it took 0.2 eV off the gap in the median, and up to 0.6.", "HSE06's band edges were sought on its k-mesh, at points where the ground state's bands lie at or near their edges, and where its own levels pointed to a narrower gap. So a place that symmetry doesn't fix is usually taken from those bands, and is only rough.", "Real 4f levels can lie within the gap, and absorb light below it.", "Coordinates of k are in the reciprocal axes of the conventional cell.", "The remaining notes are on the crystal's structure and ground state.", "Sm and Tb are calculated as trivalent, with their 4f electrons held in the core, so those moments and levels are left out. Their PAW files are pslibrary's, regenerated with an added f projector that was set by agreement with VASP.", "Sm's empty 4f level may really lie below the conduction band, and narrow the gap.", "The ground state's values with spin–orbit coupling are our DFT code's without it, plus the changes that VASP finds in r²SCAN, since our DFT code can't add it with our PAW files that hold 4f electrons in the core."], "caution": "The crystal's structure or ground state is in some doubt; see the notes after the results.", "structure": {"cell": {"a": 7.644, "b": 13.236, "c": 8.417, "beta": 107.6}, "sites": [["Sm", "4g", 0, 0.3335, 0], ["Tb", "2a", 0, 0, 0], ["In", "2d", 0, 0.5, 0.5], ["In", "4h", 0, 0.1677, 0.5], ["Te", "4i", 0.2542, 0, 0.774], ["Te", "8j", 0.2396, 0.1648, 0.2246]], "relaxed_in": "r²SCAN+rVV10", "starting_structure": "a calculated one from the Alexandria database"}, "values": {"band_gap_eV": 0.12, "gap_type": "indirect", "valence_top_at": "zone-boundary point k = (0, 0, 0.5)", "conduction_bottom_at": "zone-boundary point k = (0.5, 0.5, −0.5)", "least_direct_gap_eV": 1.03, "least_direct_gap_at": "near k = (0, 0.1, 0.5)", "band_gap_with_spin_orbit_eV": null}, "ground_state": {"method": "r²SCAN+rVV10", "program": "our DFT code", "energy_above_hull_meV_per_atom": 27, "band_gap_eV": 0.0, "band_gap_with_spin_orbit_eV": 0.0, "magnetic_order_without_4f_moments": "none"}, "notes_on_the_results": {"notes": ["The gap with spin–orbit coupling isn't calculated, since our PAW files with 4f electrons in the core are only scalar-relativistic. The change that VASP finds in the ground state's gap can't stand in for it, since that gap is closed or may be inverted.", "The remaining notes are on the crystal's structure and ground state.", "The ground state's bands, in r²SCAN+rVV10, touch or overlap only slightly, and that functional can close a real gap."]}, "run_times": {"this_property": ["Our DFT code, HSE06 single point with band energies (12 atoms, 36 k-points, bands at 7 k-points): 5.7 min on 16 vCPUs (Intel Xeon)."]}}